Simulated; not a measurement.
{"material": "amorphous SiO₂/largely crystalline HfO₂ with an oxide layer of 50% Ac and 50% Hg", "family": "dipole layers between amorphous silica and largely crystalline hafnia", "design": {"dopant": "Hg", "codopant": "Ac", "share": 50}, "added_cations_1e14_per_cm2": {"Ac": 3.63, "Hg": 3.63}, "method": "Learned potentials made this structure. NEP89 quenched the two films, and PET-MAD relaxed them, and then, with every mass set to 25 u, melted the middle of the stack at 5000 K, held it at 3200 K for 4.5 ps, cooled it to 1400 K in 9 ps and then to 100 K, and relaxed it. r²SCAN at 500 eV (PAW, Γ point, dipole correction) then relaxed it for up to 12 steps, towards 0.12 eV/Å. Atoms tagged 0 stayed where the potentials put them, and those tagged 2 moved as one body. The undoped stacks' and crystalline oxides' values were calculated beforehand in the DFT code, with the same PAW files. A threshold shift is the vacuum step of a blank, which is the same stack with a layer of HfO₂, less this stack's.", "check_against_measurements": "This method missed its check: for six elements, differences between mean shifts were 0.32 V off, where 0.25 was allowed and predicting no change gives 0.44. That supports a large change's direction, and not its size. The other quantities are unchecked. No measured shift was compared for Ac. No measured shift was compared for Hg.", "limits": "There is no silicon channel, gate metal or fixed charge, and the layer was put at the interface by hand. The potentials have no explicit long-range electrostatics. PET-MAD's energies favour large dipoles more than r²SCAN's do, so it probably exaggerates differences between layers. The slab's free faces can set its gap. The melt's height is fixed by an assumed volume for each oxide, which the added thickness mostly repeats.", "note": "This is one small glass. Its step scatters from glass to glass by 0.6 to 1.2 V, depending on the layer, so only the mean of many is a prediction. A state's shares are as the DFT code divides it among the atoms, and another division would give other shares.", "zero_of_the_shifts": "The blank only adds HfO₂ to HfO₂, which should shift nothing, yet its vacuum step lies 0.26 ± 0.05 V from that of the stack with no layer, for an unknown cause. So the zero of these shifts is unsure by about that much, and those from the blank were mostly more negative than the measured ones.", "r2SCAN": {"vacuum_step_hafnia_less_silica_eV": 0.572, "slab_gap_eV": 0.957, "highest_filled_state_shares": {"Si": 0.0, "O": 0.95, "Hf": 0.04, "Hg": 0.01, "Ac": 0.0}, "lowest_empty_state_shares": {"Si": 0.02, "O": 0.45, "Hf": 0.01, "Hg": 0.52, "Ac": 0.0}, "threshold_shift_V": -1.991, "largest_force_left_eV_per_angstrom": 0.406, "dopants": {"Ac": {"effective_coordination_number": 5.6, "oxygen_bond_angstrom": 2.555, "share_of_its_oxygens_on_Si": 0.52, "share_of_its_oxygens_on_Hf": 0.62}, "Hg": {"effective_coordination_number": 2.85, "oxygen_bond_angstrom": 2.098, "share_of_its_oxygens_on_Si": 0.73, "share_of_its_oxygens_on_Hf": 0.55}}, "Si_O_Si_bridges": 40, "oxygens_on_one_Si": 16, "O_O_bonds": 0}, "structure_from_the_learned_potentials": {"cell_angstrom": [10.5, 10.5, 30.0], "elements": "Si O O Si Si Si Si O O Si Si O Si O O O O O O Si O O Si O O O O Si O Si O Si O O O O O O Si O O O Si O Si O Si Si O Si O Si Si O O Si O O O O O O O Si O Si O O O O O O O O O Hf Hf Hf O O O Hf O Hf O Hf O Hf Hf Hf O O O Hf O O Hf Hf O O Hf Hf O O O Hf O O Hf O O Hf O O O O O Hf Hf O O Hf O O Hf O O Hf Hf O O O O O O O O O O O Hf O O O O O O O Hg Hg O Hg O O Ac Hg Ac O O O Ac Ac", "tags": "000110000011010101110110011001011111011101001111100011011110010010101010121212222212222122112112112121211122111211212122112212222111211211211122111111111111111111", "positions_angstrom": [[0.76, 0.581, 6.169], [4.452, 4.374, 8.335], [8.65, 3.185, 7.058], [3.849, 2.137, 14.576], [8.881, 5.674, 10.115], [4.683, 7.5, 6.868], [5.706, 1.906, 6.261], [0.191, 9.733, 6.875], [2.17, 0.05, 5.516], [8.631, 1.666, 6.469], [3.756, 9.183, 12.192], [3.88, 8.082, 10.95], [9.533, 9.768, 8.018], [0.061, 3.705, 14.044], [4.379, 6.017, 6.255], [2.536, 4.638, 14.286], [1.183, 1.844, 7.094], [2.514, 1.116, 20.078], [8.616, 5.038, 11.539], [7.565, 4.491, 12.674], [5.341, 3.475, 5.996], [5.866, 10.286, 9.652], [9.455, 5.551, 16.658], [3.704, 10.429, 7.771], [3.813, 7.754, 8.224], [5.187, 9.944, 12.199], [9.962, 6.895, 10.138], [9.352, 4.511, 7.662], [2.787, 3.875, 6.358], [1.538, 3.548, 13.54], [4.206, 8.718, 5.878], [5.189, 3.024, 11.775], [10.198, 9.735, 9.499], [4.547, 2.538, 13.167], [7.516, 5.751, 13.683], [6.095, 1.787, 11.244], [7.197, 1.58, 5.718], [9.187, 5.315, 18.265], [3.343, 4.31, 9.514], [2.501, 10.211, 12.163], [8.646, 0.603, 7.711], [1.61, 3.315, 11.955], [1.56, 3.396, 7.305], [2.054, 3.38, 8.85], [3.076, 7.461, 9.686], [7.967, 3.092, 13.301], [0.074, 8.368, 10.401], [8.731, 8.466, 15.629], [1.618, 8.181, 9.9], [7.62, 7.162, 8.017], [9.89, 1.242, 5.475], [4.726, 0.668, 8.801], [6.26, 0.162, 11.222], [4.237, 3.107, 15.804], [8.622, 8.436, 8.014], [8.997, 9.803, 12.78], [7.523, 6.488, 9.53], [3.663, 1.195, 9.87], [4.013, 3.601, 10.779], [9.582, 4.357, 9.258], [0.354, 4.46, 7.026], [10.102, 8.882, 11.867], [4.675, 0.869, 5.541], [4.265, 4.461, 6.71], [8.47, 8.834, 14.016], [3.661, 10.243, 6.146], [2.867, 5.837, 9.822], [8.454, 5.859, 7.433], [3.526, 8.434, 13.625], [5.608, 1.663, 7.878], [7.748, 10.194, 11.744], [6.298, 7.531, 7.13], [7.392, 2.91, 19.367], [6.555, 1.542, 24.522], [9.375, 7.923, 18.381], [5.117, 1.54, 22.996], [2.599, 6.779, 20.538], [10.373, 5.036, 22.992], [6.229, 10.289, 22.71], [9.0, 5.035, 24.46], [3.704, 6.796, 22.517], [10.367, 1.54, 22.994], [10.263, 5.022, 20.907], [5.115, 8.542, 23.002], [3.702, 10.294, 22.514], [7.702, 10.289, 24.094], [8.962, 3.28, 22.509], [5.634, 3.28, 20.157], [7.705, 6.788, 24.095], [7.706, 3.285, 24.092], [9.859, 0.539, 13.346], [6.243, 0.011, 19.076], [3.744, 8.546, 24.474], [0.805, 10.22, 20.18], [1.032, 6.843, 19.299], [8.955, 6.79, 22.51], [0.777, 7.92, 17.553], [7.744, 9.264, 18.732], [1.303, 8.541, 24.522], [5.235, 5.14, 20.875], [2.452, 6.79, 24.099], [1.657, 2.928, 20.507], [6.238, 3.289, 22.701], [1.104, 9.757, 18.267], [3.754, 6.66, 18.911], [4.183, 10.219, 20.153], [0.989, 3.288, 22.701], [6.561, 5.036, 24.522], [9.074, 2.535, 14.897], [4.58, 6.187, 16.286], [5.039, 1.532, 20.891], [2.454, 3.288, 24.096], [6.215, 7.644, 18.361], [2.485, 4.766, 20.43], [0.982, 6.79, 22.708], [5.055, 8.446, 20.883], [0.98, 10.291, 22.708], [6.238, 6.859, 20.222], [2.45, 10.291, 24.098], [8.996, 8.54, 24.465], [7.78, 8.136, 20.427], [4.319, 7.908, 17.519], [3.745, 1.541, 24.471], [3.711, 3.287, 22.513], [9.122, 3.906, 19.655], [6.23, 6.791, 22.711], [1.309, 5.038, 24.522], [10.366, 8.541, 22.994], [5.122, 5.038, 22.998], [10.318, 8.815, 15.864], [7.802, 5.541, 20.264], [10.405, 8.548, 20.945], [8.952, 10.291, 22.508], [4.548, 3.265, 18.539], [0.131, 1.615, 20.944], [6.556, 8.539, 24.525], [0.514, 3.253, 18.921], [8.894, 4.199, 16.01], [1.303, 1.544, 24.523], [9.236, 0.056, 19.304], [9.466, 6.894, 20.146], [2.539, 8.038, 16.508], [3.749, 5.039, 24.467], [8.996, 1.535, 24.467], [7.736, 9.29, 16.611], [4.028, 0.641, 15.152], [8.616, 6.837, 15.958], [0.544, 5.946, 16.587], [9.811, 0.991, 17.604], [6.126, 5.871, 15.075], [4.058, 9.773, 18.153], [2.803, 6.582, 13.88], [2.227, 2.166, 14.211], [0.176, 1.529, 15.87], [1.616, 10.264, 14.92], [10.405, 6.391, 13.482], [2.912, 4.583, 17.19], [2.512, 8.926, 20.472], [7.622, 1.69, 15.943], [6.11, 4.33, 11.949], [1.578, 1.377, 10.778], [5.705, 1.346, 17.112]]}, "structure_after_r2SCAN": {"cell_angstrom": [10.5, 10.5, 30.0], "elements": "Si O O Si Si Si Si O O Si Si O Si O O O O O O Si O O Si O O O O Si O Si O Si O O O O O O Si O O O Si O Si O Si Si O Si O Si Si O O Si O O O O O O O Si O Si O O O O O O O O O Hf Hf Hf O O O Hf O Hf O Hf O Hf Hf Hf O O O Hf O O Hf Hf O O Hf Hf O O O Hf O O Hf O O Hf O O O O O Hf Hf O O Hf O O Hf O O Hf Hf O O O O O O O O O O O Hf O O O O O O O Hg Hg O Hg O O Ac Hg Ac O O O Ac Ac", "tags": "000110000011010101110110011001011111011101001111100011011110010010101010121212222212222122112112112121211122111211212122112212222111211211211122111111111111111111", "positions_angstrom": [[0.76, 0.581, 6.169], [4.452, 4.374, 8.335], [8.65, 3.185, 7.058], [3.832, 2.296, 14.25], [8.994, 5.745, 10.042], [4.683, 7.5, 6.868], [5.706, 1.906, 6.261], [0.191, 9.733, 6.875], [2.17, 0.05, 5.516], [8.631, 1.666, 6.469], [3.89, 9.2, 12.148], [3.999, 8.059, 10.938], [9.533, 9.768, 8.018], [0.16, 3.839, 13.689], [4.379, 6.017, 6.255], [2.595, 4.783, 13.656], [1.183, 1.844, 7.094], [2.586, 1.085, 19.75], [8.878, 5.252, 11.554], [7.687, 4.442, 12.391], [5.341, 3.475, 5.996], [5.877, 10.218, 9.544], [9.43, 5.484, 16.44], [3.704, 10.429, 7.771], [3.813, 7.754, 8.224], [5.271, 10.03, 12.111], [10.107, 6.921, 9.919], [9.352, 4.511, 7.662], [2.787, 3.875, 6.358], [1.608, 3.701, 13.0], [4.206, 8.718, 5.878], [5.35, 3.053, 11.576], [10.24, 9.75, 9.478], [4.887, 2.765, 13.091], [7.512, 5.588, 13.52], [6.192, 1.774, 11.041], [7.197, 1.58, 5.718], [9.352, 5.182, 18.007], [3.32, 4.302, 9.522], [2.538, 10.089, 12.121], [8.646, 0.603, 7.711], [1.436, 3.552, 11.424], [1.56, 3.396, 7.305], [2.054, 3.38, 8.85], [3.146, 7.455, 9.7], [8.151, 3.028, 12.9], [0.176, 8.373, 10.327], [8.723, 8.453, 15.374], [1.729, 8.254, 9.888], [7.62, 7.162, 8.017], [9.89, 1.242, 5.475], [4.726, 0.668, 8.801], [6.332, 0.151, 11.07], [3.973, 3.19, 15.568], [8.622, 8.436, 8.014], [9.011, 9.756, 12.603], [7.59, 6.524, 9.547], [3.708, 1.19, 9.896], [4.053, 3.598, 10.754], [9.582, 4.357, 9.258], [0.354, 4.46, 7.026], [10.159, 8.768, 11.811], [4.675, 0.869, 5.541], [4.265, 4.461, 6.71], [8.409, 8.761, 13.766], [3.661, 10.243, 6.146], [2.884, 5.847, 9.833], [8.454, 5.859, 7.433], [3.821, 8.494, 13.619], [5.608, 1.663, 7.878], [7.827, 10.139, 11.507], [6.298, 7.531, 7.13], [7.676, 2.77, 19.044], [6.606, 1.533, 24.102], [9.381, 7.85, 17.97], [5.168, 1.532, 22.576], [2.591, 6.849, 20.192], [10.423, 5.027, 22.572], [6.28, 10.281, 22.289], [9.051, 5.026, 24.04], [3.754, 6.787, 22.096], [10.418, 1.531, 22.573], [10.396, 5.035, 20.526], [5.166, 8.533, 22.582], [3.752, 10.285, 22.094], [7.753, 10.28, 23.674], [9.012, 3.272, 22.088], [5.938, 3.262, 19.831], [7.756, 6.779, 23.674], [7.757, 3.276, 23.672], [9.828, 0.534, 13.141], [6.284, -0.01, 18.728], [3.795, 8.537, 24.054], [0.852, 10.223, 19.806], [1.1, 6.76, 18.837], [9.006, 6.782, 22.089], [0.8, 7.925, 17.213], [7.786, 9.257, 18.42], [1.354, 8.532, 24.101], [5.295, 5.09, 20.479], [2.503, 6.782, 23.678], [1.867, 2.904, 20.253], [6.289, 3.28, 22.281], [1.141, 9.761, 17.869], [3.816, 6.732, 18.613], [4.306, 10.236, 19.779], [1.04, 3.279, 22.281], [6.612, 5.028, 24.102], [9.172, 2.396, 14.553], [4.531, 6.22, 15.971], [5.141, 1.556, 20.488], [2.505, 3.279, 23.675], [6.263, 7.615, 17.978], [2.628, 4.752, 19.922], [1.032, 6.781, 22.288], [5.118, 8.444, 20.472], [1.03, 10.282, 22.288], [6.276, 6.801, 19.853], [2.501, 10.283, 23.678], [9.047, 8.532, 24.044], [7.832, 8.07, 20.049], [4.382, 7.934, 17.183], [3.796, 1.532, 24.05], [3.761, 3.278, 22.092], [9.371, 3.692, 19.422], [6.281, 6.782, 22.29], [1.36, 5.029, 24.101], [10.417, 8.532, 22.574], [5.172, 5.029, 22.577], [10.322, 8.756, 15.493], [7.835, 5.442, 19.874], [10.495, 8.494, 20.502], [9.003, 10.282, 22.087], [4.854, 3.247, 18.214], [0.142, 1.723, 20.482], [6.607, 8.531, 24.104], [0.802, 3.268, 18.564], [8.951, 4.179, 15.636], [1.354, 1.535, 24.102], [9.324, 0.028, 18.91], [9.48, 6.807, 19.75], [2.55, 8.036, 16.165], [3.8, 5.03, 24.046], [9.046, 1.526, 24.047], [7.744, 9.308, 16.311], [4.037, 0.777, 14.763], [8.573, 6.789, 15.67], [0.469, 5.964, 16.094], [9.926, 1.039, 17.263], [6.095, 5.738, 14.889], [4.111, 9.819, 17.743], [3.125, 6.657, 13.75], [2.322, 2.256, 13.493], [0.318, 1.609, 15.53], [1.801, 10.234, 14.761], [9.92, 5.893, 13.811], [2.892, 4.581, 17.331], [2.568, 8.918, 20.048], [7.711, 1.656, 15.519], [6.36, 4.326, 11.472], [1.571, 1.319, 10.751], [5.708, 1.348, 16.73]]}, "run_times": ["melt and quench of 2 cells with the learned potential PET-MAD, 64 runs (162 atoms): 2,187 to 12,971 s each on 4 vCPUs (AMD EPYC, Intel Xeon).", "r²SCAN relaxation, 117 runs (162 atoms): 395 to 4,771 s each on 16 vCPUs (AMD EPYC, Intel Xeon).", "HSE06 single point (162 atoms): 1,364 s on 16 vCPUs (AMD EPYC)."]}